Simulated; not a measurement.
{"formula": "MnGeO3", "space_group": "Pbca", "property": "relaxed structure and ground state", "method": {"name": "rVV10", "program": "VASP 6.6.1", "in_general": "The crystal is relaxed with density functional theory in VASP, a plane-wave PAW code, using rVV10, a nonlocal van der Waals functional, with spin. DFT starts from a learned potential's guess (PET-MAD or PET-OMat) where that lies near the starting structure, and from the starting structure too where the guess goes far. A few collinear magnetic orders are tried wherever a moment survives, and the relaxation keeps the starting symmetry unless such an order lowers it. All this is at 0 K, for perfectly ordered crystals, without zero-point energy, spin–orbit coupling or a Hubbard U. VASP gives the energies, forces and stresses, and our own optimiser moves the atoms and the cell, with the stress corrected for the finite cutoff.", "caveats": ["This functional's exchange is a GGA's, which makes a magnetic insulator's gap far too narrow, or closes it. In our test rev-vdW-DF2 gave NiCl₂ 1.0 eV, where HSE06 gave 4.2.", "The ground state's runs didn't search the filling of the open d or f shell, so a state of lower energy, perhaps with a gap, may have been missed."]}, "notes": ["This functional's exchange is a GGA's, which makes a magnetic insulator's gap far too narrow, or closes it. In our test rev-vdW-DF2 gave NiCl₂ 1.0 eV, where HSE06 gave 4.2."], "values": {"volume_Å3_per_atom": 12.58, "density_g_per_cm3": 4.63, "formation_energy_eV_per_atom": -1.628, "band_gap_eV": 0.0, "magnetic_order": "antiferromagnetic", "net_spin_moment_μB_per_formula_unit": 0.0, "largest_atomic_spin_moment_μB": 4.01}, "structure": {"cell": {"a": 5.534, "b": 19.512, "c": 9.321}, "sites": [["Mn", "8c", 0.1394, 0.1231, 0.1512], ["Mn", "8c", 0.1517, 0.1219, 0.5119], ["Ge", "8c", 0.039, 0.7292, 0.657], ["Ge", "8c", 0.1988, 0.0284, 0.8361], ["O", "8c", 0.0267, 0.6796, 0.1622], ["O", "8c", 0.0471, 0.6895, 0.4864], ["O", "8c", 0.1201, 0.5562, 0.6791], ["O", "8c", 0.1733, 0.57, 0.9858], ["O", "8c", 0.1736, 0.1921, 0.7183], ["O", "8c", 0.1937, 0.5635, 0.3367]], "relaxed_in": "rVV10", "starting_structure": "a calculated one from the Materials Project", "before_relaxation": {"space_group": "Pbca", "cell": {"a": 5.474, "b": 19.251, "c": 9.21}, "sites": [["Mn", "8c", 0.1404, 0.1235, 0.1537], ["Mn", "8c", 0.1486, 0.1225, 0.5171], ["Ge", "8c", 0.0368, 0.7293, 0.6567], ["Ge", "8c", 0.1989, 0.0273, 0.8374], ["O", "8c", 0.0247, 0.6803, 0.16], ["O", "8c", 0.0458, 0.6894, 0.4887], ["O", "8c", 0.1146, 0.555, 0.6852], ["O", "8c", 0.1773, 0.5692, 0.9854], ["O", "8c", 0.1793, 0.1936, 0.7212], ["O", "8c", 0.1948, 0.5635, 0.3398]]}}, "notes_on_the_results": {"notes": ["Relaxed MnGeO₃: space group Pbca, 80 atoms in the primitive cell, 12.58 Å³ per atom, 4.63 g/cm³", "Neighbours: Mn1 has 6 O at 2.10 to 2.28 Å [MnO₆ octahedron, angles 80 to 101°]. Mn2 has 6 O at 2.06 to 2.38 Å [MnO₆ octahedron, uneven bonds, angles 72 to 109°]. Ge1 and Ge2 have 4 O at 1.76 to 1.85 Å [GeO₄ tetrahedron, angles 95 to 118°]. O1 and O6 have 1 Ge at 1.78 to 1.79 Å and 3 Mn at 2.15 to 2.28 Å. O2 and O4 have 1 Ge at 1.76 to 1.77 Å and 2 Mn at 2.06 to 2.14 Å. O3 and O5 have 2 Ge at 1.81 to 1.85 Å (119 to 127° apart) and 1 Mn at 2.36 to 2.38 Å. The shortest Mn–Ge distance is 3.02 Å, Mn–Mn 3.10 Å and Ge–Ge 3.20 Å.", "Formation energy: −1.628 eV per atom, from antiferromagnetic γ-Mn (space group I4/mmm, not its usual form), Ge (space group Fd-3m) and O₂ molecules.", "Magnetism: antiferromagnetic, with no net moment. Spins are opposed in all of the Mn1–Mn2 pairs at 3.10 Å and in all at 3.22 Å. The moments within atomic spheres, whose radii are about 0.4 of each atom's shortest bond and so grow with it, are Mn1 ±4.01, Mn2 ±3.97 μB. A doubled cell would be over our limit of 80 atoms, so spins that are one cell apart were parallel in every start.", "This is the lowest state found from eight collinear starts. On the structure relaxed from parallel spins, rougher runs with fewer k-points give the states these energies in meV per Mn, by the share of pairs that are opposed: all of Mn1–Mn2 at 3.17 Å, all of Mn1–Mn1 at 3.31 Å, all of Mn2–Mn2 at 5.05 Å and none of Mn1–Mn2 at 5.13 Å, −42; all of Mn1–Mn2 at 3.17 Å, all of Mn1–Mn1 at 3.31 Å, all of Mn2–Mn2 at 5.05 Å and all of Mn1–Mn2 at 5.13 Å, −41; this order (all of Mn1–Mn2 at 3.17 Å, none of Mn1–Mn1 at 3.31 Å, all of Mn2–Mn2 at 5.05 Å and none of Mn1–Mn2 at 5.13 Å), −41; parallel, 0. With each relaxed and with the full k-points, this state lies 45 meV per Mn below parallel spins. The list leaves out further states, from −40 up.", "Band gap (rVV10): none, or under 0.05 eV, as the valence and conduction bands touch or nearly do. The density of states at the Fermi level, averaged over about 0.1 eV, is 0.03 per eV per atom."]}, "run_times": {"this_calculation": ["The learned potential PET-OMat, first guess at the structure, which DFT may not use (80 atoms): 13 s on 4 vCPUs (AMD EPYC).", "VASP, rVV10 single point, 14 runs (80 atoms, spin-polarised): from 25 min (18 k-points, light settings) to 4.7 h (48 k-points) on 32 vCPUs, summing to 17 h.", "The learned potential PET-OMat, finite-difference Hessian to precondition DFT's relaxation, 5 runs (80 atoms): 17 to 26 s each on 4 vCPUs, summing to 96 s.", "VASP, rVV10 relaxation, 5 runs (80 atoms, spin-polarised): from 1.9 h (12 k-points, 4 steps) to 6.1 h (24 k-points, 6 steps) on 32 vCPUs (AMD EPYC), summing to 18 h.", "VASP, rVV10 single point with band energies (80 atoms, 48 k-points, bands at 52 k-points, spin-polarised): 8.6 h on 32 vCPUs (AMD EPYC).", "Together these used 1423 vCPU-hours."]}}